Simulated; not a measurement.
{"fragment": "C2", "formula": "C2", "face": "IrSi(011)", "about": "Part of a network of reactions for the thermal atomic layer deposition of IrSi on itself. The slab was cut from the crystal at rev-vdW-DF2's lattice (a = 5.556, b = 3.295, c = 6.265 Å), and is 7.4 Å thick, with its lowest 50% of atoms held and Si outermost. In rev-vdW-DF2 it had the lowest surface energy, by only 1 to 3%, of 38 endings of 9 low-index faces that aren't polar, each in its smallest cell, at chemical potentials midway between those of the film's equilibria with its two neighbouring solids. In rev-vdW-DF2's tests of this slab with Cl, CO and an adatom, a finer k-mesh than the energies' moved an energy of adsorption by up to 0.03 eV (1.6%), and more held layers by 0.07 eV (4.1%), where the percentages are of those energies' mean size.", "method": "Plane-wave PAW DFT. rev-vdW-DF2 made the structures and vibrations, from starts that learned potentials proposed, and r²SCAN+rVV10, optB88-vdW and RPBE are single points on those structures. optB88-vdW is close kin to rev-vdW-DF2, so their agreement shows little, and RPBE has no dispersion, so it binds large fragments too weakly. A star marks what is adsorbed. Each fragment is alone in its cell on a clean face, where a film that grows is crowded and rough. Energies are electronic, with no zero-point energy unless they say so. The slab is Ir48Si48, with its lowest 48 atoms held, in a cell of 1.57 nm² by 22.5 Å, with a dipole correction. Its k-mesh is 2×2 shifted for structures and 2×2 shifted for energies, which are extrapolated from a Gaussian smearing of 0.2 eV. Each energy had a search for lower electronic states. rev-vdW-DF2's also tested for a magnet, and the other methods have spin only where it found one. Free molecules and solids were relaxed in rev-vdW-DF2 too, in cells and meshes of their own, and each method has one cutoff for them and the slab. Atoms count as bonded within 1.22 times the sum of their covalent radii plus 0.1 Å, and hollows of different stacking aren't told apart. Wavenumbers are with the slab held still, so by the reduced mass the stretch of a bond to one of its atoms is too low, by up to about half where that atom is much the lighter.", "search": "The learned potential PET-MAD relaxed 40 starts, which were made by docking it at random sites. It then tried 16 changes to the lowest. Another learned potential relaxed 48 more starts. DFT relaxed 5 of the proposed structures.", "known_errors": ["Against 9 binding energies of H, O and small molecules on Ru, Rh and Ir, derived from measurements, the mean absolute error was 0.33 eV (29% of the mean size) in rev-vdW-DF2, 0.49 (43%) in r²SCAN+rVV10, 0.33 (29%) in optB88-vdW and 0.29 (25%) in RPBE. In rev-vdW-DF2, all of them were too strong. RPBE's error is mostly that of NH₃ and two alkanes, which it binds too weakly or not at all. In rev-vdW-DF2, 7 differences between them of over 0.2 eV (0.61 on average) were 25% off, and 100% had the right sign. So rev-vdW-DF2 missed our pass mark (0.2 eV and 25%, with differences under 50% off and 85% right in sign). Trends between faces are barely tested. No measured case had a halogen, a precursor or a large ligand, or was on Mo or a compound.", "No measured case had B, Si, P, a bare cluster or a C–C scission, and the error in an energy of formation grows with each atom.", "A random 75 early fragments were searched again, about three times as hard and from another seed. In rev-vdW-DF2 that found a state over 0.1 eV lower (3% of a mean formation energy) in 6 of them, by at most 0.8 eV. The larger ones among them had had about 50 to 65 starts on PET-MAD, where later ones have 112."], "formation_energy_eV": {"reaction": "2 CH4(g) → C2* + 4 H2(g)", "rev-vdW-DF2": 4.34, "r²SCAN+rVV10": 4.69, "optB88-vdW": 4.3, "RPBE": 4.87, "range": "0.57 eV, 13% of their mean size (0.39 eV without RPBE)", "signs": "agree"}, "formation_energy_per_atom_eV": {"rev-vdW-DF2": 2.17, "r²SCAN+rVV10": 2.34, "optB88-vdW": 2.15, "RPBE": 2.43}, "in_rev-vdW-DF2": {"bonded": "C to 2 Ir; C to 1 Ir and 1 Si", "bonds_to_the_slab_Å": {"C1–Ir(s)": [1.96, 2.33], "C2–Si(s)": [1.84], "C2–Ir(s)": [2.41]}, "own_bonds_Å": {"C1–C2": 1.28}, "bader_charge_e": -1.11, "bader_charges_e": {"C1": -0.36, "C2": -0.75}, "work_function_eV": {"clean": 4.95, "with_it": 5.09}, "d_band_centre_of_the_bonded_atoms_when_clean_eV": -2.11, "largest_move_of_a_slab_atom_Å": 0.34, "wavenumbers_cm-1": "240 327 357 444 598 1707", "poses_and_their_eV_above_it_on_the_structures_mesh": [["C to 2 Ir; C to 1 Ir and 1 Si", 0.0], ["C to 2 Ir; C to 1 Ir and 1 Si", 0.2], ["C to 2 Ir and 1 Si (×2)", 0.5], ["C to 1 Si; C to 2 Ir and 1 Si", 0.88]], "structure_Å": "C1 0.00 0.00 0.97; C2 -1.19 0.35 1.30; Ir(s) -0.64 1.33 -0.83; Ir(s) 1.41 -0.54 -0.26; Si(s) -2.64 0.16 0.19"}, "run_times": ["a search for a fragment's poses with the learned potential PET-MAD (98 atoms): 127 s on 16 vCPUs (Intel Xeon).", "relaxations with a learned potential, and not DFT (98 atoms): 5 s on one shared H100.", "rev-vdW-DF2 relaxation of a slab, 6 runs (96 to 98 atoms): 55 to 109 s each on 16 vCPUs (AMD EPYC).", "rev-vdW-DF2 single point on a slab, with a search for lower electronic states, 3 runs (96 to 98 atoms): 24 to 261 s each on 16 vCPUs (AMD EPYC).", "r²SCAN+rVV10 single point on a slab, with a search for lower electronic states, 2 runs (96 to 98 atoms): 126 to 233 s each on 16 vCPUs (AMD EPYC).", "optB88-vdW single point on a slab, with a search for lower electronic states, 2 runs (96 to 98 atoms): 24 to 34 s each on 16 vCPUs (AMD EPYC).", "RPBE single point on a slab, with a search for lower electronic states, 2 runs (96 to 98 atoms): 22 to 26 s each on 16 vCPUs (AMD EPYC).", "rev-vdW-DF2 force constants of an adsorbate by finite differences in the DFT code (98 atoms): 210 s on 16 vCPUs (AMD EPYC)."]}